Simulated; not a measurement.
{"formula": "Ni8Pt2Ge", "space_group": "C2/m", "property": "relaxed structure and formation energy", "method": {"name": "r²SCAN", "program": "dft", "known_error": "On magnetic metals in our tests, it missed measured formation enthalpies by 0.08 eV per atom and volumes by 2% on average. Its competing phases and elements may have used any of our builds. Put on one zero, their energies agreed within 0.13 meV per atom in nine of ten, but about one magnetic run in fifty ended in another state."}, "notes": ["A learned potential took the relaxation's first steps, and DFT finished it. No distortion of lower symmetry was looked for, except any that an order of spins or orbitals brings, so the crystal may be unstable against one.", "The values with spin–orbit coupling rest on a further run, with no atom moved and the spins started along c. All the others leave it out.", "The hull is built from a list of measured and predicted phases of these elements, in the same method. Most of those were relaxed by a learned potential and then loosely by DFT, which in a few left the potential's cell as it was.", "In our tests the cohesive energies of 22 transition metals missed by 0.4 eV per atom on average, and a compound carries its elements' errors in proportion.", "The states at the Fermi level are averaged over about 0.1 eV.", "A label such as Ni1 counts that element's sites, in the structure's order.", "The formation energy is relative to ferromagnetic fcc Ni, fcc Pt and diamond Ge.", "Our list of phases has no other structure of this formula, so none was compared.", "r²SCAN can give a metal moments that are too large, or that the real one lacks, and can choose the wrong order."], "values": {"formation_energy_eV_per_atom": -0.111, "energy_above_hull_meV_per_atom": 39, "cohesive_energy_eV_per_atom": 4.88, "band_gap_eV": 0.0, "states_at_fermi_level_per_eV_per_atom": 1.0, "unenhanced_sommerfeld_coefficient_mJ_per_K2_per_mol_of_atoms": 2.36, "density_g_per_cm3": 12.04, "volume_Å3_per_atom": 11.69, "magnetic_order": "ferromagnetic", "kind_of_order_is_decided_in_this_method": true, "net_moment_μB_per_formula_unit": 4.93, "formation_energy_with_spin_orbit_eV_per_atom": -0.11, "band_gap_with_spin_orbit_eV": 0.0, "states_at_fermi_level_with_spin_orbit_per_eV_per_atom": 1.02, "dimensions_of_bonding": 3, "is_polar": false, "nearest_neighbours_Å": {"Ni–Ni": 2.46, "Ni–Ge": 2.47, "Ni–Pt": 2.5}, "neighbours": {"Ni1": "8 Ni at 2.46 to 2.59 Å, 1 Ge at 2.48 Å and 3 Pt (2 at 2.56 and 1 at 2.67 Å) [cuboctahedron]", "Ni2": "1 Ge at 2.47 Å, 3 Pt (1 at 2.52 and 2 at 2.54 Å) and 8 Ni at 2.52 to 2.65 Å [cuboctahedron]", "Ni3": "7 Ni at 2.47 to 2.65 Å, 2 Ge at 2.50 Å and 3 Pt (2 at 2.61 and 1 at 2.62 Å) [cuboctahedron]", "Ni4": "9 Ni at 2.46 to 2.59 Å, 1 Pt at 2.50 Å and 2 Ge at 2.55 Å [cuboctahedron]", "Pt": "10 Ni at 2.50 to 2.67 Å and 2 Pt at 2.69 Å [cuboctahedron]", "Ge": "12 Ni at 2.47 to 2.55 Å [cuboctahedron]"}, "shortest_distances_of_other_pairs_Å": {"Pt–Ge": 3.6, "Ge–Ge": 3.63}, "lowest_mixture_of_other_formulas": [{"formula": "Ni3Pt", "space_group": "Pm-3m", "share_of_atoms": 0.654, "formation_energy_eV_per_atom": -0.09, "structure_is_from": "the Materials Project"}, {"formula": "Ni3Ge", "space_group": "Pm-3m", "share_of_atoms": 0.291, "formation_energy_eV_per_atom": -0.244, "structure_is_from": "the Materials Project"}, {"formula": "NiPtGe", "space_group": "P4/nmm", "share_of_atoms": 0.054, "formation_energy_eV_per_atom": -0.371, "structure_is_by_analogy": true}], "energy_above_that_mixture_meV_per_atom": 39}, "structure": {"cell": {"a": 12.922, "b": 3.627, "c": 5.713, "beta": 106.16}, "sites": [["Ni", "4i", 0.0861, 0, 0.4453], ["Ni", "4i", 0.176, 0, 0.9099], ["Ni", "4i", 0.3675, 0, 0.8268], ["Ni", "4i", 0.4585, 0, 0.2749], ["Pt", "4i", 0.2779, 0, 0.355], ["Ge", "2a", 0, 0, 0]], "relaxed_in": "r²SCAN", "before_relaxation": {"source": "a calculated one from the Alexandria database", "space_group": "C2/m", "cell": {"a": 13.009, "b": 3.671, "c": 5.774, "beta": 106.29}, "sites": [["Ni", "4i", 0.086, 0, 0.4456], ["Ni", "4i", 0.1767, 0, 0.9082], ["Ni", "4i", 0.3675, 0, 0.8283], ["Ni", "4i", 0.4585, 0, 0.2754], ["Pt", "4i", 0.277, 0, 0.3563], ["Ge", "2a", 0, 0, 0]]}}, "notes_on_the_results": {"notes": ["The relaxed crystal is itself among the listed phases, one from Alexandria."]}, "run_times": {"relaxation_and_ground_state": ["The learned potential PET-OMat, first guess at the structure, which DFT may not use (11 atoms): 10 s on 4 vCPUs (AMD EPYC).", "r²SCAN single point, 2 runs (11 atoms): 15 s (80 k-points, spin-polarised) and 20 s (392 k-points, light settings) on 4 vCPUs (AMD EPYC).", "r²SCAN single point, 53 runs (spin-polarised): from 10 s (11 atoms, 432 k-points, light settings) to 1.9 min (44 atoms, 140 k-points, light settings) on 16 vCPUs (AMD EPYC), summing to 25 min.", "r²SCAN relaxation, 5 runs (spin-polarised): from 26 s (11 atoms, 336 k-points, 5 steps) to 63 s (22 atoms, 144 k-points, 5 steps) on 16 vCPUs (AMD EPYC), summing to 3.6 min.", "r²SCAN single point with band energies, 2 runs (11 atoms, 768 k-points, spin-polarised): 30 s (bands at 249 k-points) and 59 s (bands at 250 k-points) on 16 vCPUs (AMD EPYC).", "r²SCAN single point with density of states (11 atoms, 196 k-points, 1,568-point k-mesh for the density of states, spin-polarised): 38 s on 16 vCPUs (AMD EPYC).", "r²SCAN+SOC single point with density of states (11 atoms, 196 k-points, 1,568-point k-mesh for the density of states): 2.1 min on 16 vCPUs (AMD EPYC).", "Together these used 8.8 vCPU-hours."]}}